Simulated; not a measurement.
{"material": "amorphous Fe₆₇B₂₁Co₁₂", "nominal_atomic_percent": {"B": 21.0, "Co": 12.0, "Fe": 67.0}, "how_its_cells_were_made": "The learned potential PET-OMat-S 1.0 cooled 4 melts of about 100 atoms (starting temperature 2500 to 2700 K) at 70 to 75 K/ps, with its pressure corrected to DFT's, to 45% of their starting temperature, and then to 300 K in a few ps. VASP, in r²SCAN at one k-point, with collinear spin from a ferromagnetic start, then relaxed each glass's atoms and volume at 0 K. So fast a quench leaves more disorder than a real glass has, and the composition may really crystallise or unmix.", "cell": "Number 1 of 4. One cell's values scatter about the glass's.", "atoms_in_the_cell": {"B": 20, "Co": 12, "Fe": 65}, "structure": {"method": "A learned potential's quench, relaxed in r²SCAN by VASP.", "cubic_cell_side_angstrom": 10.021, "positions_angstrom": {"B": [[1.64, 4.3, 9.91], [8.09, 7.68, 4.7], [4.15, 4.7, 2.65], [2.41, 0.51, 6.77], [5.28, 3.69, 7.53], [0.16, 9.14, 0.08], [4.92, 0.24, 5.08], [5.34, 7.74, 6.02], [1.7, 4.16, 5.82], [7.27, 6.42, 8.2], [3.98, 5.55, 8.06], [0.97, 7.11, 7.43], [3.71, 9.15, 9.03], [6.15, 2.24, 2.7], [7.19, 8.37, 8.47], [2.71, 6.95, 4.52], [0.7, 9.12, 1.84], [0.47, 2.32, 2.72], [7.85, 3.04, 5.65], [5.06, 7.82, 2.78]], "Co": [[8.12, 9.52, 0.1], [9.07, 2.04, 7.01], [7.32, 7.6, 6.54], [0.14, 4.18, 3.49], [3.26, 1.02, 8.51], [6.76, 1.87, 7.18], [4.07, 8.41, 4.48], [8.37, 5.19, 9.54], [1.88, 2.29, 0.05], [0.72, 0.26, 3.58], [9.23, 2.08, 4.47], [8.94, 8.71, 3.17]], "Fe": [[2.04, 9.95, 0.3], [2.56, 4.95, 4.06], [9.93, 3.52, 0.91], [1.23, 7.75, 3.38], [7.01, 7.12, 0.17], [3.31, 5.57, 0.17], [8.32, 9.95, 5.28], [9.22, 7.79, 8.66], [5.25, 7.55, 8.31], [5.83, 9.92, 8.98], [1.9, 5.11, 7.7], [1.31, 9.14, 8.1], [4.39, 1.8, 6.56], [5.94, 3.71, 5.56], [4.38, 8.06, 0.65], [8.44, 5.28, 1.94], [9.73, 0.91, 1.36], [5.75, 5.71, 6.77], [7.71, 5.23, 4.96], [9.75, 4.0, 5.93], [2.49, 1.43, 2.32], [6.51, 1.58, 4.71], [9.31, 7.47, 1.25], [3.32, 6.64, 2.52], [4.97, 0.51, 2.96], [2.79, 7.33, 8.55], [10.02, 3.73, 8.49], [0.53, 0.61, 6.0], [2.93, 0.57, 4.73], [3.57, 6.7, 6.35], [4.98, 6.04, 4.33], [2.96, 9.12, 2.46], [5.69, 5.07, 9.2], [5.56, 2.4, 9.12], [0.6, 6.04, 9.43], [8.42, 9.93, 7.73], [8.19, 2.24, 9.44], [6.89, 3.8, 0.74], [0.98, 5.7, 1.86], [9.66, 8.12, 6.03], [9.48, 6.37, 3.9], [6.47, 8.87, 1.68], [1.12, 6.1, 5.56], [7.12, 6.88, 3.03], [4.26, 0.64, 0.66], [3.47, 3.52, 8.78], [1.92, 8.52, 5.82], [5.47, 5.93, 1.57], [2.34, 3.76, 1.95], [3.66, 4.19, 6.2], [4.6, 3.0, 1.37], [6.39, 8.81, 4.29], [7.75, 0.6, 2.91], [6.2, 9.67, 6.66], [1.74, 2.6, 4.46], [6.26, 4.27, 3.17], [4.24, 2.87, 3.87], [0.22, 1.09, 8.92], [7.5, 4.12, 7.58], [3.94, 9.22, 6.92], [6.64, 1.26, 0.94], [1.79, 7.67, 0.72], [8.23, 2.87, 2.52], [9.2, 5.91, 7.17], [1.73, 2.48, 7.15]]}}, "density": {"method": "The volume that VASP's r²SCAN gave after the learned potential's quench.", "known_error": "Against 31 measured amorphous metals it was 3% high on average, and its root-mean-square error in a change was 9%.", "g_per_cm3": 7.51}}